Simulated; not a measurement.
{"formula": "Co3Si", "space_group": "P6_3/mmc", "property": "core-level shift in X-ray photoemission", "of": {"line": "Co 2p", "reference": "CoTe₂, in space group 164"}, "method": {"name": "r²SCAN without spin–orbit coupling, with a core electron lifted to the Fermi level on one atom in a supercell of 48 atoms, and the valence electrons relaxed (ΔSCF). Our own script subtracts the reference crystal's result", "program": "VASP 6.6.1", "known_error": "Our only tests on magnets were ten lines of Fe, Co, Ni, NiO, Co₃Sn₂S₂, CuBi₂O₄ and VN (to which r²SCAN gives moments), of which divalent Cu's lay 1.5 eV below the measured one, and the others from 0.7 below to 0.4 above, while in ionic oxides without moments most lines were about 1 eV too high."}, "notes": ["A positive shift is a higher binding energy than the reference's. The initial-state part is from the level's depth in the ground state, and the screening part is positive where the hole is screened less well than in the reference. Satellites, vibrations and surfaces are left out.", "The level's depth is from the crystal's own cell, and the screening part from two runs of the supercell with the same settings, with the hole and without. There the hole's atom is a species of its own, and the others may have softer PAW files.", "The reference was calculated at its structure as relaxed in r²SCAN+rVV10.", "The remaining notes are on the crystal's structure and ground state.", "A real form can lie above another if it is made at high pressure or temperature. DFT can also misrank two forms, as r²SCAN puts rutile above anatase, and hcp Co above bcc.", "r²SCAN puts the magnetic metals Cr, Fe and Co too low in energy beside many of their compounds, so one that has been made can seem unstable, most of all where that element is among its competing phases.", "r²SCAN can give a metal moments that are too large, or that the real one lacks, and can choose the wrong order."], "caution": "Some of these results are doubtful; see the notes after them.", "structure": {"cell": {"a": 4.908, "c": 4.061}, "sites": [["Co", "6h", 0.8311, 0.6622, 0.25], ["Si", "2c", "1/3", "2/3", 0.25]], "relaxed_in": "r²SCAN", "starting_structure": "a calculated one from the Materials Project"}, "values": {"binding_energy_from_the_fermi_level_eV": 778.18, "binding_energy_shift_eV": 0.12, "initial_state_part_eV": 0.73, "screening_part_eV": -0.6, "counted_from": "the Fermi level", "reference_counted_from": "the Fermi level"}, "ground_state": {"method": "r²SCAN", "program": "our DFT code", "energy_above_hull_meV_per_atom": 96, "magnetic_order": "ferromagnetic"}, "notes_on_the_results": {"notes": ["The spins were started in the crystal's ferromagnetic order. The reference, CoTe₂, is calculated with no moments allowed, so any shift includes what the moments themselves do. The calculated moment on Co, if it is real, would split the line into a multiplet. That is left out, since the level is averaged over both spins, so a spectrum's tallest peak may lie elsewhere. The hole changes its atom's valence moment from 1.4 to 0.3 μB. A real line then has satellites, and this is the energy of its best screened part.", "The remaining notes are on the crystal's structure and ground state.", "The crystal lies 96 meV per atom above another structure of this formula, one built by analogy with a form of Fe₃Si, in space group Fm-3m."]}, "run_times": {"this_property": ["VASP, r²SCAN ground state with its core levels, 2 runs: 1.9 min (3 atoms, 3,600 k-points) and 4.5 min (8 atoms, 1,200 k-points, spin-polarised) on 16 vCPUs (AMD EPYC).", "VASP, r²SCAN ΔSCF core-level binding energy from a ground state and a core-hole run, 2 runs: 18 min (54 atoms, 25 k-points) and 70 min (48 atoms, 4×4×4 k-mesh, spin-polarised) on 16 vCPUs (AMD EPYC).", "Together these used 25 vCPU-hours.", "Its runs, timed or not, include those on its reference."]}}